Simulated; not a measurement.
{"series": "The Pb–Pd system: Hall coefficients", "what_changes": "the structure, and the share of Pd where the formulas differ", "about": "These values are gathered from the members' own records, and the series may have further members that aren't given here. A pair of members is compared in the methods that have both. The methods disagree on it if two put it in opposite orders, each by more than any stated margin, and it's otherwise too close to tell if one is within that margin. Signs are counted likewise. A percentage is null where the mean size is within the margin. Agreement between methods doesn't show that they're right.", "quantities": [{"quantity": "the mean weak-field Hall coefficient at 295 K, for equal mean free paths, in 1e-10 m³/C", "methods_and_checks": ["Plane-wave PAW DFT, on perfect crystals at zero pressure, some of which may really be disordered, or stable only at another pressure or temperature. The main method is r²SCAN. Every method takes the main one's 0 K lattice. The transport is semiclassical, and the scattering isn't calculated: all states are assumed to have equal paths. The mean is a third of the Hall tensor's trace, and is negative for electrons. Our Hall coefficients missed their lab check, which was fixed beforehand for equal paths. In 15 nonmagnetic compounds at room temperature, two of them silicides and none an aluminide, the main method's differed from the measured ones by a median 59%, with one sign wrong, and 5 of 14 elements' signs were wrong too. For equal times the compounds' differed by 57%, with no sign wrong. With the phonons' own scattering they differed by 39%, with no sign wrong, in the 14 that gave a value. Most of the measurements are of films or were read off figures, and three doubtful ones were left out. Other studies of three of our worst misses, which we looked for only afterwards, differ from those used by up to tenfold and lie nearer to ours, so these figures may overstate our errors up to twofold."], "members": [{"member": "PdPb2 (I4/mcm)", "note": "For a field along at least one axis, the Hall coefficient's sign depends on the scattering. In r²SCAN its bands' parts of the mean Hall coefficient for equal paths nearly cancel, so unequal scattering could change even its sign. In r²SCAN, PBEsol and LAK the run for a better Hall tensor at 295 K gave no value, so it's that of the program's orbits, and may be 10% off or much more. There's no value in HSE06.", "r²SCAN": -1.38, "PBEsol": -1.52, "LAK": -1.52, "r²SCAN with spin–orbit coupling": -0.645}, {"member": "Pd5Pb3 (C2/c)", "note": "In HSE06 the program warned of a possible lower state, with a gap or unpaired spins, though true metals can get that warning too. None was searched for. In r²SCAN its bands' parts of the mean Hall coefficient for equal paths nearly cancel, so unequal scattering could change even its sign.", "r²SCAN": -0.148, "PBEsol": -0.049, "LAK": -0.112, "HSE06": -0.276, "r²SCAN with spin–orbit coupling": 1.78}, {"member": "Pd3Pb (Pm-3m)", "r²SCAN": 59.1, "PBEsol": 60.1, "LAK": 43.2, "HSE06": 46.5, "r²SCAN with spin–orbit coupling": 81.8}], "agreement": {"margin": 0.05, "all methods": {"on_each_member's_sign": {"agree": 2, "disagree": 1}, "on_each_pair's_order": {"agree": 3, "disagree": 0}}, "PBEsol against r²SCAN": {"on_each_member's_sign": {"agree": 2, "disagree": 0, "too_close_to_tell": 1}, "on_each_pair's_order": {"agree": 3, "disagree": 0}, "mean_difference": 0.32, "mean_absolute_difference_as_percent_of_the_mean_size": 2.0, "mean_absolute_difference_in_changes_between_members_as_percent_of_their_mean_size": 1.9}, "LAK against r²SCAN": {"on_each_member's_sign": {"agree": 3, "disagree": 0}, "on_each_pair's_order": {"agree": 3, "disagree": 0}, "mean_difference": -5.33, "mean_absolute_difference_as_percent_of_the_mean_size": 26.5, "mean_absolute_difference_in_changes_between_members_as_percent_of_their_mean_size": 26.3}, "r²SCAN with spin–orbit coupling against r²SCAN": {"on_each_member's_sign": {"agree": 2, "disagree": 1}, "on_each_pair's_order": {"agree": 3, "disagree": 0}, "mean_difference": 8.45, "mean_absolute_difference_as_percent_of_the_mean_size": 41.8, "mean_absolute_difference_in_changes_between_members_as_percent_of_their_mean_size": 36.3}, "HSE06 against r²SCAN": {"on_each_member's_sign": {"agree": 2, "disagree": 0}, "on_each_pair's_order": {"agree": 1, "disagree": 0}, "mean_difference": -6.36, "mean_absolute_difference_as_percent_of_the_mean_size": 21.5, "mean_absolute_difference_in_changes_between_members_as_percent_of_their_mean_size": 21.1}}}, {"quantity": "the mean weak-field Hall coefficient at 295 K, for equal relaxation times, in 1e-10 m³/C", "methods_and_checks": ["Plane-wave PAW DFT, on perfect crystals at zero pressure, some of which may really be disordered, or stable only at another pressure or temperature. The main method is r²SCAN. Every method takes the main one's 0 K lattice. The transport is semiclassical, and the scattering isn't calculated: all states are assumed to have equal times. The mean is a third of the Hall tensor's trace, and is negative for electrons. Our Hall coefficients missed their lab check, which was fixed beforehand for equal paths. In 15 nonmagnetic compounds at room temperature, two of them silicides and none an aluminide, the main method's differed from the measured ones by a median 59%, with one sign wrong, and 5 of 14 elements' signs were wrong too. For equal times the compounds' differed by 57%, with no sign wrong. With the phonons' own scattering they differed by 39%, with no sign wrong, in the 14 that gave a value. Most of the measurements are of films or were read off figures, and three doubtful ones were left out. Other studies of three of our worst misses, which we looked for only afterwards, differ from those used by up to tenfold and lie nearer to ours, so these figures may overstate our errors up to twofold."], "members": [{"member": "PdPb2 (I4/mcm)", "note": "For a field along at least one axis, the Hall coefficient's sign depends on the scattering. In r²SCAN its bands' parts of the mean Hall coefficient for equal paths nearly cancel, so unequal scattering could change even its sign. In r²SCAN, PBEsol and LAK the run for a better Hall tensor at 295 K gave no value, so it's that of the program's orbits, and may be 10% off or much more. There's no value in HSE06.", "r²SCAN": -0.559, "PBEsol": -0.594, "LAK": -0.837, "r²SCAN with spin–orbit coupling": -0.436}, {"member": "Pd5Pb3 (C2/c)", "note": "In HSE06 the program warned of a possible lower state, with a gap or unpaired spins, though true metals can get that warning too. None was searched for. In r²SCAN its bands' parts of the mean Hall coefficient for equal paths nearly cancel, so unequal scattering could change even its sign.", "r²SCAN": -1.0, "PBEsol": -0.934, "LAK": -0.778, "HSE06": -1.72, "r²SCAN with spin–orbit coupling": 1.01}, {"member": "Pd3Pb (Pm-3m)", "r²SCAN": 45.7, "PBEsol": 53.3, "LAK": 29.0, "HSE06": 28.3, "r²SCAN with spin–orbit coupling": 85.7}], "agreement": {"margin": 0.05, "all methods": {"on_each_member's_sign": {"agree": 2, "disagree": 1}, "on_each_pair's_order": {"agree": 2, "disagree": 1}}, "PBEsol against r²SCAN": {"on_each_member's_sign": {"agree": 3, "disagree": 0}, "on_each_pair's_order": {"agree": 3, "disagree": 0}, "mean_difference": 2.54, "mean_absolute_difference_as_percent_of_the_mean_size": 16.3, "mean_absolute_difference_in_changes_between_members_as_percent_of_their_mean_size": 16.3}, "LAK against r²SCAN": {"on_each_member's_sign": {"agree": 3, "disagree": 0}, "on_each_pair's_order": {"agree": 2, "disagree": 1}, "mean_difference": -5.59, "mean_absolute_difference_as_percent_of_the_mean_size": 36.4, "mean_absolute_difference_in_changes_between_members_as_percent_of_their_mean_size": 36.2}, "r²SCAN with spin–orbit coupling against r²SCAN": {"on_each_member's_sign": {"agree": 2, "disagree": 1}, "on_each_pair's_order": {"agree": 2, "disagree": 1}, "mean_difference": 14.0, "mean_absolute_difference_as_percent_of_the_mean_size": 89.2, "mean_absolute_difference_in_changes_between_members_as_percent_of_their_mean_size": 85.4}, "HSE06 against r²SCAN": {"on_each_member's_sign": {"agree": 2, "disagree": 0}, "on_each_pair's_order": {"agree": 1, "disagree": 0}, "mean_difference": -9.06, "mean_absolute_difference_as_percent_of_the_mean_size": 38.8, "mean_absolute_difference_in_changes_between_members_as_percent_of_their_mean_size": 35.7}}}, {"quantity": "the transverse magnetoresistance at 295 K, in 10 T and for a path of 10 nm, in %", "methods_and_checks": ["Plane-wave PAW DFT, on perfect crystals at zero pressure, some of which may really be disordered, or stable only at another pressure or temperature. The main method is r²SCAN. Every method takes the main one's 0 K lattice. The transport is semiclassical, and the scattering isn't calculated: all states are assumed to have equal paths. It's a mean over three axes at right angles, and has no lab check."], "members": [{"member": "PdPb2 (I4/mcm)", "note": "There's no value in HSE06.", "r²SCAN": 2.8, "PBEsol": 2.8, "LAK": 2.9, "r²SCAN with spin–orbit coupling": 2.4}, {"member": "Pd5Pb3 (C2/c)", "note": "In HSE06 the program warned of a possible lower state, with a gap or unpaired spins, though true metals can get that warning too. None was searched for.", "r²SCAN": 6.5, "PBEsol": 6.4, "LAK": 6.4, "HSE06": 6.3, "r²SCAN with spin–orbit coupling": 5.0}, {"member": "Pd3Pb (Pm-3m)", "r²SCAN": 3.4, "PBEsol": 3.8, "LAK": 2.8, "HSE06": 2.6, "r²SCAN with spin–orbit coupling": 2.6}], "agreement": {"margin": 0.01, "all methods": {"on_each_member's_sign": {"agree": 3, "disagree": 0}, "on_each_pair's_order": {"agree": 2, "disagree": 1}}, "PBEsol against r²SCAN": {"on_each_member's_sign": {"agree": 3, "disagree": 0}, "on_each_pair's_order": {"agree": 3, "disagree": 0}, "mean_difference": 0.1, "mean_absolute_difference_as_percent_of_the_mean_size": 3.9, "mean_absolute_difference_in_changes_between_members_as_percent_of_their_mean_size": 13.5}, "LAK against r²SCAN": {"on_each_member's_sign": {"agree": 3, "disagree": 0}, "on_each_pair's_order": {"agree": 2, "disagree": 1}, "mean_difference": -0.2, "mean_absolute_difference_as_percent_of_the_mean_size": 6.3, "mean_absolute_difference_in_changes_between_members_as_percent_of_their_mean_size": 18.9}, "r²SCAN with spin–orbit coupling against r²SCAN": {"on_each_member's_sign": {"agree": 3, "disagree": 0}, "on_each_pair's_order": {"agree": 3, "disagree": 0}, "mean_difference": -0.9, "mean_absolute_difference_as_percent_of_the_mean_size": 21.3, "mean_absolute_difference_in_changes_between_members_as_percent_of_their_mean_size": 29.7}, "HSE06 against r²SCAN": {"on_each_member's_sign": {"agree": 2, "disagree": 0}, "on_each_pair's_order": {"agree": 1, "disagree": 0}, "mean_difference": -0.5, "mean_absolute_difference_as_percent_of_the_mean_size": 10.1, "mean_absolute_difference_in_changes_between_members_as_percent_of_their_mean_size": 19.4}}}]}